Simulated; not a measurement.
{"formula": "Hf3CoNi2Al3", "space_group": "P-62m", "property": "relaxed structure and formation energy", "method": {"name": "r²SCAN", "program": "dft", "known_error": "On alloys and other crystals with few anions or none in our tests, it missed measured formation enthalpies by 0.05 eV per atom and volumes by 1.5% on average. Its competing phases and elements may have used any of our builds. Put on one zero, their energies agreed within 0.13 meV per atom in nine of ten, but about one magnetic run in fifty ended in another state."}, "notes": ["A learned potential took the relaxation's first steps, and DFT finished it. No distortion of lower symmetry was looked for, except any that an order of spins or orbitals brings, so the crystal may be unstable against one.", "The values with spin–orbit coupling rest on a further run, with no atom moved. All the others leave it out.", "The hull is built from a list of measured and predicted phases of these elements, in the same method. Most of those were relaxed by a learned potential and then loosely by DFT, which in a few left the potential's cell as it was.", "In our tests the cohesive energies of 22 transition metals missed by 0.4 eV per atom on average, and a compound carries its elements' errors in proportion.", "The states at the Fermi level are averaged over about 0.1 eV.", "Our list of phases has no other structure of this formula, so none was compared.", "r²SCAN puts the magnetic metals Cr, Fe and Co too low in energy beside many of their compounds, so one that has been made can seem unstable, most of all where that element is among its competing phases. In our tests, the formation energies of CoSb, Co₂P, Zr₂Co, HfCo₂, FeGe, FeSi and Cr₃Si lay about 0.1 to 0.2 eV per atom above measured ones, but those of Pt's alloys with Cr or Fe (CrPt₃, FePt, FePt₃ and Fe₃Pt) lay about as far below."], "structure": {"cell": {"a": 6.767, "c": 3.488}, "sites": [["Hf", "3f", 0.4091, 0, 0], ["Co", "1a", 0, 0, 0], ["Ni", "2d", "1/3", "2/3", 0.5], ["Al", "3g", 0.7519, 0, 0.5]], "relaxed_in": "r²SCAN", "before_relaxation": {"source": "a calculated one from the Open Quantum Materials Database", "space_group": "P-62m", "cell": {"a": 6.807, "c": 3.478}, "sites": [["Hf", "3f", 0.4081, 0, 0], ["Co", "1a", 0, 0, 0], ["Ni", "2d", "1/3", "2/3", 0.5], ["Al", "3g", 0.7509, 0, 0.5]]}}, "values": {"formation_energy_eV_per_atom": -0.602, "energy_above_hull_meV_per_atom": 23, "cohesive_energy_eV_per_atom": 5.48, "band_gap_eV": 0.0, "states_at_fermi_level_per_eV_per_atom": 0.54, "unenhanced_sommerfeld_coefficient_mJ_per_K2_per_mol_of_atoms": 1.27, "density_g_per_cm3": 9.52, "volume_Å3_per_atom": 15.37, "magnetic_order": "none", "formation_energy_with_spin_orbit_eV_per_atom": -0.605, "band_gap_with_spin_orbit_eV": 0.0, "states_at_fermi_level_with_spin_orbit_per_eV_per_atom": 0.56, "dimensions_of_bonding": 3, "is_polar": false, "nearest_neighbours_Å": {"Co–Al": 2.42, "Ni–Al": 2.59, "Hf–Ni": 2.69}, "neighbours": {"Hf": "4 Ni at 2.69 Å, 1 Co at 2.77 Å, 6 Al (2 at 2.90 and 4 at 2.98 Å) and 6 Hf (2 at 3.49 and 4 at 3.55 Å)", "Co": "6 Al at 2.42 Å and 3 Hf at 2.77 Å", "Ni": "3 Al at 2.59 Å and 6 Hf at 2.69 Å", "Al": "2 Co at 2.42 Å, 2 Ni at 2.59 Å, 6 Hf (2 at 2.90 and 4 at 2.98 Å) and 2 Al at 2.91 Å"}, "shortest_distances_of_other_pairs_Å": {"Co–Co": 3.49, "Ni–Ni": 3.49}, "lowest_mixture_of_other_formulas": [{"formula": "HfNiAl", "space_group": "P-62m", "share_of_atoms": 0.667, "formation_energy_eV_per_atom": -0.674, "structure_is_from": "the Materials Project"}, {"formula": "Co2HfAl", "space_group": "Fm-3m", "share_of_atoms": 0.222, "formation_energy_eV_per_atom": -0.554, "structure_is_from": "the Materials Project"}, {"formula": "Hf6Al7", "space_group": "R-3m", "share_of_atoms": 0.072, "formation_energy_eV_per_atom": -0.489, "structure_is_from": "Alexandria"}, {"formula": "Hf4Al3", "space_group": "P6/mmm", "share_of_atoms": 0.039, "formation_energy_eV_per_atom": -0.446, "structure_is_from": "the Materials Project"}], "energy_above_that_mixture_meV_per_atom": 23}, "notes_on_the_results": {"notes": ["The formation energy is relative to hcp Hf, ferromagnetic fcc Co (lower in r²SCAN than its usual form), ferromagnetic fcc Ni and fcc Al.", "No lower state came from starting with parallel or opposed spins."]}, "run_times": {"relaxation_and_ground_state": ["The learned potential PET-OMat, first guess at the structure, which DFT may not use (9 atoms): 6 s on 4 vCPUs (Intel Xeon).", "r²SCAN single point, 8 runs: from 14 s (9 atoms, 270 k-points, light settings) to 59 s (18 atoms, 135 k-points, spin-polarised, light settings) on 4 vCPUs (AMD EPYC), summing to 3.6 min.", "r²SCAN single point, 2 runs (18 atoms, 180 k-points, spin-polarised, light settings): 31 to 39 s each on 16 vCPUs (AMD EPYC).", "r²SCAN relaxation (9 atoms, 396 k-points, 6 steps): 26 s on 4 vCPUs (AMD EPYC).", "r²SCAN relaxation (9 atoms, 896 k-points, 5 steps): 23 s on 16 vCPUs (AMD EPYC).", "r²SCAN single point with band energies (9 atoms, 396 k-points, bands at 158 k-points): 14 s on 16 vCPUs (AMD EPYC).", "r²SCAN single point with density of states (9 atoms, 225 k-points, 1,800-point k-mesh for the density of states): 30 s on 4 vCPUs (AMD EPYC).", "r²SCAN+SOC single point with density of states (9 atoms, 225 k-points, 1,800-point k-mesh for the density of states): 32 s on 16 vCPUs (AMD EPYC).", "Together these used 55 vCPU-minutes."]}}